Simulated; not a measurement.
{"formula": "Cs3Er2Br9", "space_group": "R-3c", "property": "lattice thermal conductivity", "of": {"temperature_K": 600}, "method": {"name": "the phonons' Boltzmann equation with three-phonon, four-phonon and isotope scattering, and wave-like tunnelling between branches, on forces from r²SCAN+rVV10", "program": "Our DFT code, phono3py 4.13 and FourPhonon 1.3, with our own scripts for the force constants", "known_error": "In our tests near 300 K, some in PBEsol, crystals that were too anharmonic for this method or had imaginary modes came out at 0.3 to 4 times the measured value."}, "notes": ["An element's sites are numbered in the order in which the structure lists them.", "Wavevectors q are in the reciprocal axes of the conventional cell.", "Our tests of these vibrations against measurement had no crystal with a partly filled 4f shell in the core.", "The remaining notes are on the crystal's structure and ground state.", "Er is calculated as trivalent, with its 4f electrons held in the core, so their moment and levels are left out. Its PAW file is pslibrary's, regenerated with an added f projector that was set by agreement with VASP.", "The gap in r²SCAN+rVV10 is usually too narrow, but the 4f levels that are left out, above all Pr's and Tb's, can really lie inside a wide gap, and make the real one narrower still."], "caution": "Some of these results are doubtful; see the notes after them.", "structure": {"cell": {"a": 13.442, "c": 19.081}, "sites": [["Cs", "18e", 0.3384, 0, 0.25], ["Er", "12c", 0, 0, 0.1501], ["Br", "18e", 0.8413, 0, 0.25], ["Br", "36f", 0.0058, 0.1786, 0.415]], "relaxed_in": "r²SCAN+rVV10", "starting_structure": "a measured one from the Crystallography Open Database"}, "values": {"conductivity_W_per_m_K": null}, "ground_state": {"method": "r²SCAN+rVV10", "program": "our DFT code", "energy_above_hull_meV_per_atom": 0, "magnetic_order_without_4f_moments": "none"}, "notes_on_the_results": {"notes": ["The conductivity isn't settled, since in displacements as large as thermal motion's at 600 K the cubic forces are 34.0% of the harmonic ones, and we trust force constants of the lattice at rest only up to 30%. The fitted force constants give no imaginary phonon.", "Its phonons' widths are on average 14.9% of their frequencies, where we trust this perturbation theory only up to 8%. Without four-phonon scattering, whose calculated rates are unsure once they are so high, the mean width would be 6.7%. The solution itself came to 0.20 W/(m K), as a mean over directions. That and the figures below may be far off, and count as no values. In our tests, crystals that were too anharmonic mostly came out at 0.4 to 0.9 times their measured conductivities, but CuI at 4 times. The force constants were fitted to the forces in 50 randomly displaced supercells, with Born charges found by perturbation theory in our DFT code with r²SCAN.", "By direction, the solution came to 0.20 W/(m K) in the plane of a and b, and 0.22 along c.", "The heat capacity is 1.16 MJ/(m³ K). In displacements as large as classical thermal motion's, the cubic forces are 34% of the harmonic ones. The strongest bonds set that figure, which says little of a loosely held atom. Over all the modes, most of which carry little heat, the phonons' widths are on average 14.9% of their frequencies, and would be 6.7% without four-phonon scattering. Four-phonon collisions make 27% of the scattering of those that carry the heat.", "Half of the heat is carried by phonons below 21 cm⁻¹, and nine tenths below 78, in a spectrum that reaches 210 and whose widest gap runs from 97 to 117. Half is carried by free paths of over 3.1 nm, in modes that hold 0.91% of the heat capacity. Half is carried by phonons that are faster than 1.2 km/s, and half by those that live longer than 2.0 ps. These medians follow whichever modes still carry the heat, so more scattering can raise them.", "By frequency, in steps of 20 cm⁻¹ from zero, the shares of the heat are 48, 34, 4, 4, 1, 0, 0, 2, 0 and 3%, with 2% above 200. By branch, counted from the lowest at each wavevector, the first 6 carry 17, 23, 26, 6, 4 and 1%, and the other 78 together 23%.", "These are the 8 modes with the largest shares of the heat on this mesh of 225 wavevectors, each with its number of equivalent wavevectors, its frequency, speed and lifetime, and their joint share: branch 3 at q = (1/5, 0, 0), ×6, 14 cm⁻¹, 2.5 km/s, 6.9 ps, 9.0%; branch 2 at q = (1/5, 0, 0), ×6, 8 cm⁻¹, 1.4 km/s, 10 ps, 4.7%; branch 3 at q = (0, 1/5, 1/3), ×6, 18 cm⁻¹, 2.1 km/s, 3.1 ps, 2.7%; branch 3 at q = (1/5, 1/5, 1/3), ×12, 26 cm⁻¹, 2.0 km/s, 2.0 ps, 2.7%; branch 3 at q = (1/5, 0, 1/3), ×6, 18 cm⁻¹, 2.1 km/s, 3.0 ps, 2.6%; branch 1 at q = (1/5, 0, 0), ×6, 6 cm⁻¹, 1.0 km/s, 9.7 ps, 2.3%; branch 3 at q = (1/5, 1/5, 0), ×6, 25 cm⁻¹, 2.3 km/s, 2.6 ps, 2.3%; branch 2 at q = (1/5, 1/5, 1/3), ×12, 15 cm⁻¹, 1.4 km/s, 3.3 ps, 2.1%. The modes nearest Γ also stand for the longer waves that the mesh misses, so their shares, and those of the lowest frequencies, depend on the mesh. The four-phonon rates are sampled at random, so the lifetime and share of a mode that is scattered mostly that way can be far off.", "It would be 22% higher without four-phonon scattering, the same with one isotope of each element, and the same by relaxation times. Tunnelling between modes gives 56% of it, or 0.11 W/(m K), which is left out of the shares of the heat above. Our own correction for the longest sound waves, which phono3py's mesh samples poorly, gives 6% of the conductivity. In grains of 100 nm, whose walls scatter every phonon, it is 0.20 W/(m K), or 100% as much. That includes 0.11 W/(m K) of tunnelling, which was calculated again with the walls' scattering added to the modes' widths. Of the heat in those grains, tunnelling aside, half is carried below 21 cm⁻¹ and nine tenths below 81, and the lowest three branches carry 65%. With tunnelling, the conductivity within such a grain is 0.19 W/(m K) along a, 0.19 along b and 0.21 along c. Tunnelling isn't calculated again for the mean values without four-phonon scattering and with one isotope of each element, but is held at 0.11 W/(m K).", "By the fitted force constants, the lowest optical mode at Γ is 26 cm⁻¹, moving the atoms mostly perpendicular to c, with 95% of its kinetic energy on Br (61% on Br2 and 34% on Br1); and the lowest mode of the waves that double the cell, at q = (0, 1/2, 1), is 20 cm⁻¹, moving the atoms mostly along c, with 60% of its kinetic energy on Br (39% on Br2 and 22% on Br1) and 32% on Er. Under 40 cm⁻¹ the fit can be off by tens of cm⁻¹, and can hide a weak instability. A mode can be low because its atoms are heavy, so these shares needn't show which atom is held most loosely.", "At 600 K its phonons are strongly damped. Heat then also shifts their frequencies, which is left out, and can change the value by a third or more. The 4f levels of Er, which scatter phonons and hold heat in a real crystal, are left out.", "A separate calculation of its harmonic spectrum, by frozen waves, found no imaginary mode at its own wavevectors.", "The remaining notes are on the crystal's structure and ground state.", "Learned potentials relaxed some other structures of this formula and put them higher, and DFT didn't calculate them, so one may still be lower."]}, "run_times": {"this_property": ["Drawing of randomly displaced supercells: 3 s on 4 vCPUs (AMD EPYC).", "Our DFT code, r²SCAN+rVV10 single point, 54 runs: from 11 s (84 atoms, 1 k-point) to 67 s (140 atoms, 4 k-points) on 16 vCPUs, summing to 24 min.", "Our DFT code, r²SCAN DFPT permittivity and Born charges with their ground state (28 atoms, 3×3×3 k-mesh): 4.5 min on 16 vCPUs (AMD EPYC).", "phono3py and FourPhonon, phonon Boltzmann transport with three-phonon scattering and randomly sampled four-phonon processes, after a fit of force constants to given forces (28 atoms, 225 three-phonon q-points): 4.8 min on 16 vCPUs (AMD EPYC).", "Together these used 8.9 vCPU-hours."]}}